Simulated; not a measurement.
{"formula": "Hg(NH2)Cl", "space_group": "Pmma", "property": "dielectric response", "method": {"name": "r²SCAN perturbation theory for the field, and r²SCAN+rVV10 finite displacements for the vibrations, at 0 K", "program": "dft"}, "notes": ["Harmonic stretches of bonds to H lie several per cent above the real ones.", "Any group that turns in the real crystal, and would add to the static permittivity, is held here in one orientation.", "The indices and the reflectance, at normal incidence, hold well below the gap and above the vibrations, and the polarisability is by Clausius and Mossotti's relation. A single permittivity is a mean over directions, and the single index and the reflectance follow from the mean electronic permittivity. The principal indices are listed lowest first, and the birefringence is their spread.", "Tensors have x along a and y in the plane of a and b, and a Born tensor is that of the atom at its site's listed position, with a row for each direction of the field.", "The listed frequencies are harmonic, at Γ and transverse, with each degenerate set given once. Stability away from Γ wasn't calculated.", "The values leave out spin–orbit coupling.", "The remaining notes are on the crystal's structure and ground state.", "The gap in r²SCAN+rVV10 is typically 20 to 30% too narrow, by our tests."], "values": {"static_permittivity": 10.3, "electronic_permittivity": 3.61, "ionic_permittivity": 6.71, "refractive_index": 1.9, "principal_refractive_indices": [1.82, 1.874, 2.0], "birefringence": 0.18, "reflectance_below_the_gap": 0.096, "electronic_polarisability_Å3_per_formula_unit": 8.29, "static_permittivity_tensor": [[13.8, 0, 0], [0, 10.3, 0], [0, 0, 6.83]], "electronic_permittivity_tensor": [[4.0, 0, 0], [0, 3.51, 0], [0, 0, 3.31]], "born_charges_e": [{"site": "Hg", "mean": 1.96, "tensor": [[2.44, 0, 0.5], [0, 1.93, 0], [0.05, 0, 1.52]]}, {"site": "N", "mean": -1.18, "tensor": [[-1.14, 0, 0], [0, -1.14, 0], [0, 0, -1.27]]}, {"site": "H", "mean": 0.39, "tensor": [[0.01, 0, 0], [0, 0.53, 0.26], [0, 0.49, 0.61]]}, {"site": "Cl", "mean": -1.55, "tensor": [[-1.32, 0, 0], [0, -1.85, 0], [0, 0, -1.48]]}], "infrared_active_frequencies_cm-1": [57, 64, 99, 119, 150, 245, 549, 571, 687, 1057, 1587, 3302, 3356], "permittivity_that_each_adds": [0.03, 3.18, 2.16, 1.1, 0.04, 0.08, 0.0, 0.06, 0.01, 0.0, 0.01, 0.02, 0.01], "other_optical_frequencies_cm-1": [46, 101, 106, 124, 189, 462, 514, 653, 990, 1033, 1067, 1584, 3305, 3356], "highest_polar_longitudinal_frequency_cm-1": 3377}, "structure": {"cell": {"a": 6.742, "b": 4.363, "c": 5.079}, "sites": [["Hg", "2a", 0, 0, 0], ["N", "2e", 0.25, 0, 0.2395], ["H", "4k", 0.25, 0.1875, 0.3613], ["Cl", "2f", 0.25, 0.5, 0.7226]], "relaxed_in": "r²SCAN+rVV10", "starting_structure": "a calculated one from the Materials Project"}, "ground_state": {"method": "r²SCAN+rVV10", "program": "dft", "energy_above_hull_meV_per_atom": 124, "magnetic_order": "none"}, "notes_on_the_results": {"notes": ["Light that passes straight through the layers has indices of 1.874 and 2.000, which differ by 0.126.", "For a field straight across the layers the static permittivity is 6.83. Of the 6.71 that the ions add to the mean permittivity, 3.18 comes from the vibration at 64 cm⁻¹ (kinetic energy 86% Cl and 13% Hg), 2.16 from that at 99 cm⁻¹ (71% Cl and 19% Hg) and 1.10 from that at 119 cm⁻¹ (79% Cl and 21% Hg). The polar vibrations' mean frequency, weighted by what each adds and taken over inverse squares, is 78 cm⁻¹.", "The lowest optical vibration's kinetic energy is 100% Hg, and the highest one's 91% H.", "The structure's symmetry forbids piezoelectricity."], "on_the_method": {"known_error": "In our tests against measurements, in r²SCAN, electronic permittivities of main-group and closed-shell compounds were typically 4% too high (65 crystals), and static ones under 20 were 4% off (85, mostly measured at room temperature), but no tested crystal was molecular or hydrogen-bonded."}}, "run_times": {"this_property": ["r²SCAN+rVV10 finite-difference Γ-point phonons with their ground state (10 atoms, 72 k-points): 34 s on 16 vCPUs (Intel Xeon).", "r²SCAN DFPT permittivity and Born charges with their ground state (10 atoms, 72 k-points, further k-points of its own for the field's response): 12 s on 16 vCPUs (AMD EPYC).", "Together these used 12 vCPU-minutes."]}}